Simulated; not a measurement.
{"formula": "SrPdCu", "space_group": "P-6m2", "property": "Bader charges", "method": {"name": "r²SCAN, with Bader's analysis of the density", "program": "our DFT code", "known_error": "In our tests on over 100 crystals, our DFT code's and VASP's mean charges of an element differed by 0.01 e in the median, and by about 0.3 e at most, in perchlorates, where our DFT code's match a calculation with all the electrons."}, "notes": ["A Bader charge is not an oxidation state: in a salt it's usually smaller, and in an alloy it also counts how the atoms share the space.", "Our own script averages the atoms' charges, and gives any maximum of the density on a bond between two like atoms of a non-metal or metalloid to those atoms.", "Electrons between the atoms, as in an electride, count as an atom's unless the density has a maximum there."], "structure": {"cell": {"a": 4.312, "c": 4.216}, "sites": [["Sr", "1a", 0, 0, 0], ["Pd", "1d", "1/3", "2/3", 0.5], ["Cu", "1f", "2/3", "1/3", 0.5]], "relaxed_in": "r²SCAN", "starting_structure": "a calculated one from the Alexandria database"}, "values": {"mean_charges_e": {"Sr": 1.39, "Pd": -1.0, "Cu": -0.39}, "mean_basin_volumes_Å3": {"Sr": 19.2, "Pd": 27.8, "Cu": 20.8}}, "ground_state": {"method": "r²SCAN", "program": "our DFT code", "energy_above_hull_meV_per_atom": 44, "magnetic_order": "none"}, "run_times": {"this_property": ["Our DFT code, r²SCAN single point with Bader charges (3 atoms, 16×16×16 k-mesh): 24 s on 4 vCPUs (AMD EPYC)."]}}